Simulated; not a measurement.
{"formula": "CaScHf2N4", "space_group": "Imma", "property": "electric field gradients and quadrupole couplings", "method": {"name": "r²SCAN", "program": "dft", "known_error": "In our tests on 74 crystals, 83 quadrupole couplings of various elements lay typically 10% from the measured ones, and within 25% four times in five, though small ones can be far off."}, "notes": ["The gradients are for atoms at rest. Vzz is the tensor's principal value of largest size. A coupling is the size of eQVzz/h, for the isotope's tabulated quadrupole moment Q (Stone, IAEA, INDC(NDS)-0833, 2021). A site's number counts its element's sites in the structure's order.", "Spin–orbit coupling is left out, which can move the gradients at and beside Hf. In our tests it moved some heavy elements' by next to nothing, and Bi's in Bi₂Se₃ by over half."], "values": {"sites": {"Ca": {"Vzz_1e21_V_per_m2": 1.11, "asymmetry": 0.35, "isotope": "43Ca", "quadrupole_coupling_size_MHz": 1.1, "highest_NQR_line_MHz": 0.232}, "Sc": {"Vzz_1e21_V_per_m2": 0.8, "asymmetry": 0.42, "Vzz_axis": "at 70° to its shortest bond (to N)", "isotope": "45Sc", "quadrupole_coupling_size_MHz": 4.25, "highest_NQR_line_MHz": 0.895}, "Hf1": {"Vzz_1e21_V_per_m2": -5.42, "asymmetry": 0.21, "isotope": "177Hf", "quadrupole_coupling_size_MHz": 442, "highest_NQR_line_MHz": 94.2}, "Hf2": {"Vzz_1e21_V_per_m2": -5.3, "asymmetry": 0.41, "isotope": "177Hf", "quadrupole_coupling_size_MHz": 432, "highest_NQR_line_MHz": 90.9}, "N1": {"Vzz_1e21_V_per_m2": 1.19, "asymmetry": 0.3, "isotope": "14N", "quadrupole_coupling_size_MHz": 0.586, "highest_NQR_line_MHz": 0.483}, "N2": {"Vzz_1e21_V_per_m2": -1.09, "asymmetry": 0.27, "isotope": "14N", "quadrupole_coupling_size_MHz": 0.539, "highest_NQR_line_MHz": 0.44}}}, "structure": {"cell": {"a": 6.463, "b": 6.541, "c": 9.195}, "sites": [["Ca", "4c", 0.25, 0.25, 0.25], ["Sc", "4a", 0, 0, 0], ["Hf", "4b", 0, 0, 0.5], ["Hf", "4d", 0.25, 0.25, 0.75], ["N", "8h", 0, 0.0204, 0.7456], ["N", "8i", 0.2445, 0.25, 0.5086]], "relaxed_in": "r²SCAN", "starting_structure": "a calculated one from the Alexandria database"}, "ground_state": {"method": "r²SCAN", "program": "dft", "energy_above_hull_meV_per_atom": 27, "magnetic_order": "none"}, "notes_on_the_results": {"notes": ["At Ca, Hf1, Hf2, N1 and N2, a coarser mesh of k-points may change the gradient by up to a quarter, or by 0.04 × 10²¹ V/m² where it is small."]}, "run_times": {"this_property": ["r²SCAN single point with electric field gradients, 2 runs (16 atoms): 12 s (8×8×8 k-mesh) and 17 s (10×10×10 k-mesh) on 16 vCPUs (AMD EPYC)."]}}